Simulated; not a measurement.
{"formula": "CaV(PO4)2", "space_group": "C2/m", "property": "phonon spectrum", "method": {"name": "harmonic phonons by finite displacements in r²SCAN+U", "program": "Our DFT code for the forces and phonopy 4.13 for the interpolation, with our own scripts for the force constants and sums", "known_error": "In our tests of r²SCAN, 11 of 136 crystals with a measured structure had an imaginary mode, and in 7 crystals whose lowest mode was at 20i to 73i cm⁻¹, VASP's lay within 9 cm⁻¹ of it."}, "notes": ["The force constants are from frozen waves at 8 distinct wavevectors, on a superlattice that is at least 9 Å across.", "Its magnetic state has less symmetry than its space group, as has any distortion that comes with it, which can split modes, and where it makes two kinds of one named point, the softer is listed.", "The LO–TO splitting is from Born charges and ε∞ found by perturbation theory in our DFT code with PBEsol+U, on the crystal as relaxed in PBEsol+U, with a U of 2.4 eV on V, so the longitudinal modes and the highest frequency are less sure than the rest.", "The optical frequencies at Γ are without the shift of the longitudinal modes.", "The zone's boundary is listed only where a wave doubles the cell.", "The dispersion's lines are in the reciprocal axes of the conventional cell, and run from Γ up to the wave that doubles the primitive cell. A point with * is interpolated, which is least sure for the lowest branches, and can make a real mode imaginary. At ζ = 0 the longitudinal modes have their shift for that direction. On a superlattice under 10 Å across, a low mode with * can be off by half or more, as one was in our test of HfVGe. The moments make some equivalent directions unlike. Each line is only one of those, and its indices don't say which.", "A negative frequency is an imaginary one.", "Wavevectors q are in the reciprocal axes of the conventional cell.", "The remaining notes are on the crystal's structure and ground state.", "r²SCAN+U can choose the wrong magnetic order, or give one to a crystal that really has none.", "A U can give moments to a compound with one d electron that really has none, as it does the metal SrVO₃, and VO₂, whose ions really pair."], "caution": "Some of these results are doubtful; see the notes after them.", "structure": {"cell": {"a": 7.852, "b": 5.22, "c": 7, "beta": 92.86}, "sites": [["Ca", "2a", 0, 0, 0], ["V", "2c", 0, 0, 0.5], ["P", "4i", 0.3641, 0, 0.7261], ["O", "4i", 0.2298, 0, 0.5554], ["O", "4i", 0.2889, 0, 0.9186], ["O", "8j", 0.0266, 0.2554, 0.2953]], "relaxed_in": "r²SCAN+U (U = 1 eV on V)", "starting_structure": "a calculated one from the Open Quantum Materials Database"}, "values": {"has_imaginary_modes": true, "most_imaginary_frequency_cm-1": -63, "most_imaginary_at": "q = (0, 0, 1/2)", "highest_frequency_cm-1": 1208, "optical_frequencies_at_gamma_cm-1": [20, 151, 161, 161, 170, 194, 219, 234, 262, 268, 296, 306, 314, 376, 410, 436, 439, 475, 485, 509, 518, 561, 578, 656, 667, 909, 911, 951, 971, 986, 1021, 1134, 1199], "highest_longitudinal_frequency_at_gamma_cm-1": 1207, "frequencies_at_zone_boundary_cm-1": {"q = (0, 0, 1/2)": [-63, 73, 91, 108, 130, 137, 150, 181, 207, 228, 231, 265, 285, 295, 309, 317, 378, 408, 440, 440, 474, 508, 517, 532, 561, 577, 654, 687, 910, 919, 951, 970, 1008, 1019, 1199, 1204], "q = (1, 0, 1/2)": [-61, 111, 113, 147, 152, 179, 183, 192, 221, 244, 247, 272, 275, 289, 301, 305, 322, 365, 415, 433, 494, 498, 529, 550, 561, 582, 640, 714, 906, 956, 978, 991, 997, 1098, 1147, 1180], "q = (1, 0, 0)": [38, 53, 106, 139, 160, 165, 185, 205, 227, 234, 247, 262, 277, 288, 308, 317, 320, 363, 429, 433, 488, 495, 525, 549, 550, 591, 658, 706, 900, 955, 979, 990, 1001, 1102, 1157, 1172], "q = (1/2, 1/2, 0)": [44, 101, 108, 142, 159, 175, 183, 210, 230, 255, 265, 276, 285, 293, 298, 306, 331, 377, 407, 440, 480, 485, 500, 552, 573, 596, 640, 689, 896, 928, 979, 988, 998, 1140, 1154, 1160], "q = (1/2, 1/2, 1/2)": [91, 99, 126, 130, 162, 185, 190, 203, 236, 240, 263, 271, 280, 292, 299, 302, 330, 381, 412, 436, 477, 484, 503, 546, 564, 599, 654, 683, 895, 927, 979, 992, 994, 1117, 1162, 1166]}, "dispersion_cm-1": {"(ζ, 0, 0)": {"ζ = 0": [0, 0, 0, 20, 151, 161, 162, 170, 194, 219, 234, 262, 269, 296, 314, 376, 382, 428, 436, 439, 475, 498, 518, 557, 561, 578, 656, 673, 911, 951, 971, 985, 1021, 1066, 1160, 1199], "ζ = 1/2*": [39, 71, 89, 104, 133, 161, 168, 180, 200, 233, 235, 269, 271, 283, 314, 338, 370, 387, 433, 435, 486, 495, 525, 542, 546, 596, 654, 703, 900, 957, 972, 992, 1005, 1092, 1159, 1186], "ζ = 1": [38, 53, 106, 139, 160, 165, 185, 205, 227, 234, 247, 262, 277, 288, 308, 317, 320, 363, 429, 433, 488, 495, 525, 549, 550, 591, 658, 706, 900, 955, 979, 990, 1001, 1102, 1157, 1172]}, "(0, ζ, 0)": {"ζ = 0": [0, 0, 0, 80, 151, 161, 161, 171, 194, 219, 234, 266, 268, 296, 306, 376, 406, 410, 436, 475, 478, 485, 509, 518, 561, 579, 656, 667, 909, 911, 971, 986, 1021, 1113, 1134, 1199], "ζ = 1/2*": [63, 96, 143, 149, 154, 180, 199, 211, 220, 248, 271, 275, 276, 288, 300, 308, 348, 385, 409, 434, 461, 485, 497, 543, 582, 590, 658, 676, 902, 917, 985, 987, 1011, 1124, 1148, 1167], "ζ = 3/4*": [-34, 79, 137, 161, 176, 183, 191, 204, 228, 235, 248, 251, 281, 289, 311, 314, 330, 365, 419, 441, 463, 492, 514, 537, 575, 594, 658, 696, 898, 941, 981, 995, 1000, 1112, 1155, 1164], "ζ = 1": [38, 53, 106, 139, 160, 165, 185, 205, 227, 234, 247, 262, 277, 288, 308, 317, 320, 363, 429, 433, 488, 495, 525, 549, 550, 591, 658, 706, 900, 955, 979, 990, 1001, 1102, 1157, 1172]}, "(0, 0, ζ)": {"ζ = 0": [0, 0, 0, 20, 151, 161, 161, 170, 215, 219, 234, 262, 296, 305, 308, 314, 376, 411, 436, 439, 475, 508, 518, 529, 561, 578, 656, 684, 911, 918, 951, 971, 1005, 1021, 1198, 1199], "ζ = 1/4*": [-45, 46, 57, 70, 148, 156, 157, 167, 214, 220, 235, 264, 295, 296, 307, 315, 377, 409, 438, 439, 474, 508, 518, 531, 561, 578, 655, 686, 910, 918, 951, 971, 1007, 1020, 1198, 1202], "ζ = 1/2": [-63, 73, 91, 108, 130, 137, 150, 181, 207, 228, 231, 265, 285, 295, 309, 317, 378, 408, 440, 440, 474, 508, 517, 532, 561, 577, 654, 687, 910, 919, 951, 970, 1008, 1019, 1199, 1204]}}, "density_of_states": {"bin_width_cm-1": 100, "percent_of_modes": [5, 15, 19, 10, 12, 11, 5, 1, 1, 11, 3, 7, 0], "percent_imaginary": 0.5}, "mean_frequency_cm-1": null, "zero_point_energy_meV_per_atom": null, "vibrational_entropy_J_per_K_mol_atoms": null, "isochoric_heat_capacity_J_per_K_mol_atoms": null}, "ground_state": {"method": "r²SCAN+U", "program": "our DFT code", "energy_above_hull_meV_per_atom": 0, "magnetic_order": "antiferromagnetic"}, "notes_on_the_results": {"notes": ["There are imaginary modes at 2 of the 8 wavevectors that were calculated. The lowest calculated mode is 63i cm⁻¹ at q = (0, 0, 1/2). It has 54% of its kinetic energy on O and 46% on Ca. Ca moves furthest. So the crystal would distort at 0 K, unless zero-point motion prevents it. Heat can make such a structure stable, which harmonic phonons can't show.", "The sums over the modes don't count as values, since they need every mode to be real. With every imaginary mode, which is 0.5% of all, taken as a real one of the same size, the sums over the zone give a mean frequency of 489 cm⁻¹, a zero-point energy of 90.9 meV per atom, and at 298 K an entropy of 16.1 and a heat capacity of 16.3 J/(K·mol of atoms). The lowest gap in the spectrum runs from 604 to 640 cm⁻¹.", "The forces are those of its calculated antiferromagnetic order at 0 K."]}, "run_times": {"this_property": ["Our DFT code, r²SCAN+U single point, 178 runs (spin-polarised): from 16 s (24 atoms, 96 k-points) to 67 s (48 atoms, 48 k-points) on 16 vCPUs (AMD EPYC), summing to 2.1 h.", "Our DFT code, PBEsol+U single point, 5 runs (24 atoms, spin-polarised): from 6 s (24 k-points, light settings) to 98 s (160 k-points) on 4 vCPUs, summing to 2.4 min.", "Our DFT code, PBEsol+U search for the lowest filling of the orbitals, 2 runs (24 atoms, 12 k-points, spin-polarised, light settings): 6 to 28 s each on 4 vCPUs.", "Our DFT code, PBEsol+U relaxation (24 atoms, 45 k-points, spin-polarised, 8 steps): 29 s on 16 vCPUs (Intel Xeon).", "Our DFT code, PBEsol+U single point with band energies, 3 runs (24 atoms, 160 k-points, spin-polarised): from 63 s (bands at 45 k-points) to 2.1 min (bands at 82 k-points) on 4 vCPUs (Intel Xeon), summing to 5.1 min.", "Our DFT code, PBEsol+U DFPT permittivity and Born charges with their ground state (24 atoms, 54 k-points, 96-point k-mesh for the field's response in a reduced basis, spin-polarised): 2.1 min on one H100 GPU.", "phonopy, phonon spectrum and thermal properties from given force constants (12 atoms): 6 s on 4 vCPUs (AMD EPYC).", "phonopy, phonon density of states from given force constants (12 atoms): 3 s on 4 vCPUs (AMD EPYC).", "phonopy, phonon dispersion from given force constants (12 atoms): 2 s on 4 vCPUs (AMD EPYC).", "Together these used 34 vCPU-hours and 2.1 min of an H100."]}}